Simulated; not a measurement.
{"formula": "K2LiLuSb2", "space_group": "Ibam", "property": "electric field gradients and quadrupole couplings", "method": {"name": "r²SCAN+rVV10", "program": "dft", "known_error": "In our tests on 74 crystals, 83 quadrupole couplings of various elements lay typically 10% from the measured ones, and within 25% four times in five, though small ones can be far off."}, "notes": ["The gradients are for atoms at rest. Vzz is the tensor's principal value of largest size. A coupling is the size of eQVzz/h, for the isotope's tabulated quadrupole moment Q (Stone, IAEA, INDC(NDS)-0833, 2021).", "Spin–orbit coupling is left out, which can move the gradients at and beside Lu and Sb. In our tests it moved some heavy elements' by next to nothing, and Bi's in Bi₂Se₃ by over half.", "The remaining notes are on the crystal's structure and ground state.", "The gap in r²SCAN+rVV10 is typically 20 to 30% too narrow, by our tests."], "caution": "Some of these results are doubtful; see the notes after them.", "structure": {"cell": {"a": 7.036, "b": 15.982, "c": 7.116}, "sites": [["K", "8j", 0.2201, 0.1769, 0], ["Li", "4a", 0, 0, 0.25], ["Lu", "4b", 0.5, 0, 0.25], ["Sb", "8j", 0.2452, 0.4006, 0]], "relaxed_in": "r²SCAN+rVV10", "starting_structure": "a guess, made by putting other elements into another crystal's structure, and relaxing or resizing it with learned potentials"}, "values": {"sites": {"K": {"Vzz_1e21_V_per_m2": -0.42, "asymmetry": 0.38, "isotope": "39K", "quadrupole_coupling_size_MHz": 0.618, "highest_NQR_line_MHz": 0.316}, "Li": {"Vzz_1e21_V_per_m2": 0.057, "asymmetry": 0.75, "isotope": "7Li", "quadrupole_coupling_size_MHz": 0.055, "highest_NQR_line_MHz": 0.03}, "Lu": {"Vzz_1e21_V_per_m2": 9.49, "asymmetry": 0.92, "isotope": "175Lu", "quadrupole_coupling_size_MHz": 801, "highest_NQR_line_MHz": 156}, "Sb": {"Vzz_1e21_V_per_m2": 10.2, "asymmetry": 0.11, "Vzz_axis": "at 90° to its shortest bond (to Lu)", "isotope": "121Sb", "quadrupole_coupling_size_MHz": 134, "highest_NQR_line_MHz": 40.1}}}, "ground_state": {"method": "r²SCAN+rVV10", "program": "dft", "energy_above_hull_meV_per_atom": 11, "magnetic_order": "none"}, "notes_on_the_results": {"notes": ["Among the atoms of Sb, Vzz lies along 2 different directions.", "By Löwdin's projections, Sb's p orbital along the axis of Vzz holds 1.45 electrons, and the two across it 1.49 each on average. These counts move charge from anions to cations, so they compare only between sites with like neighbours, and to about 0.03 electron. In our tests an imbalance of under 0.2 electron followed the gradient poorly.", "Where the asymmetry is near 1, Vzz's sign and axis say little.", "The remaining notes are on the crystal's structure and ground state.", "The crystal lies 11 meV per atom above another structure of this formula, one from our own calculations in space group P-4m2."]}, "run_times": {"this_property": ["r²SCAN+rVV10 single point with electric field gradients (12 atoms, 120 k-points): 35 s on 4 vCPUs (Intel Xeon).", "r²SCAN+rVV10 single point (12 atoms, 120 k-points): 59 s on 4 vCPUs (Intel Xeon).", "Together these used 6.3 vCPU-minutes."]}}